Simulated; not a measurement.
{"formula": "Na3Y2ScO6", "space_group": "C2/m", "property": "refractive index and optical absorption", "method": {"name": "r²SCAN by independent particles, moved to HSE06's gap, without excitons, local fields, phonons or spin–orbit coupling", "program": "dft", "known_error": "In our tests on 54 crystals with direct gaps over 1.2 eV, it missed the refractive index measured below the gap by 3% on average, while Abbe numbers were about a quarter too high, and absorption near the edge was often only half the measured."}, "notes": ["The onsets share the error of HSE06's gap. In our tests on 19 crystals other than halides to which it gave over 6 eV, HSE06 missed the measured gap, mostly an edge of absorption, by 0.65 eV on average, and was usually too narrow.", "Coordinates of k are in the reciprocal axes of the conventional cell.", "The remaining notes are on the crystal's structure and ground state.", "The gap in r²SCAN is typically 20 to 30% too narrow, by our tests."], "values": {"refractive_index_at_long_wavelengths": 1.81, "electronic_permittivity": 3.27, "refractive_index_at_589_nm": 1.84, "refractive_index_at_589_nm_by_polarisation": {"perpendicular to the ab plane": 1.77, "along a": 1.87, "along b": 1.87}, "birefringence_at_long_wavelengths": 0.091, "birefringence_at_589_nm": 0.097, "abbe_number": 42, "onset_of_direct_absorption_at_1_per_μm_eV": 6.42, "onset_above_band_gap_eV": 0.37, "onset_of_direct_absorption_at_10_per_μm_eV": 6.5, "direct_absorption_at_589_nm_per_μm": 0, "efficiency_of_an_ideal_solar_cell_0.5_μm_thick_by_direct_absorption_percent": 0.0}, "structure": {"cell": {"a": 5.753, "b": 9.974, "c": 5.79, "beta": 109.2}, "sites": [["Na", "2a", 0, 0, 0], ["Na", "4g", 0, 0.3399, 0], ["Y", "4h", 0, 0.1669, 0.5], ["Sc", "2d", 0, 0.5, 0.5], ["O", "4i", 0.2507, 0, 0.7081], ["O", "8j", 0.2287, 0.3409, 0.7104]], "relaxed_in": "r²SCAN", "starting_structure": "a calculated one from the Alexandria database"}, "ground_state": {"method": "r²SCAN", "program": "dft", "energy_above_hull_meV_per_atom": 20, "magnetic_order": "none"}, "notes_on_the_results": {"notes": ["Every transition is moved up by 1.14 eV, which makes the least direct gap 6.14 eV, as in HSE06. The band gap in HSE06 is 6.05 eV, and without phonons nothing is absorbed between the two.", "The transition across r²SCAN's least direct gap, at a point near k = (0, 0.9, 0), is weak: its Kane energy 2|p|²/m is 0.01 eV, as a mean over polarisations. The first transition at that point whose mean Kane energy is 1 eV or more lies 0.35 eV higher.", "The polarisations' onsets lie close together: their spread, from where one reaches 1 per μm to where all do, is 0.02 eV.", "Up to 13 eV, the mean ε₂, smoothed by 0.1 eV, has peaks of 4.9 at 7.1 eV, 4.0 at 8.5 eV, 5.1 at 9.7 eV and 3.7 at 12.0 eV."]}, "run_times": {"this_property": ["HSE06 single point with band energies (12 atoms, 36 k-points, bands at 6 k-points): 11 s on 16 vCPUs (Intel Xeon).", "r²SCAN single point with independent-particle optics (12 atoms, 5×5×5 k-mesh, 98 bands, k·p interpolation between the k-points): 90 s on 4 vCPUs (Intel Xeon).", "r²SCAN single point with independent-particle optics (12 atoms, 5×5×5 k-mesh, 1 k-point for the optics, 38 empty bands): 24 s on 4 vCPUs (Intel Xeon).", "Together these used 11 vCPU-minutes."]}}